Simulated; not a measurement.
{"subject": "A step of wet etching: the Si–Ge bond of SiH₃–GeH₃, attacked in water by NH₂O⁻, with 3 further water molecules", "context": "The cluster is a free molecule that stands for one site of SiGe, with no lattice to hold it. The etchant is met in alkalis with hydroxylamine. Clusters and etchants are crossed systematically, so this needn't be a workable etch, and one step's rate isn't a film's etch rate.", "cluster_smiles": "[SiH3:1][GeH3:2]", "etchant_smiles": "[O-:3]N", "numbered_atoms": "1 is the centre, 2 leaves it, and 3 or an atom like it attacks. Protons on N, O, S and halogens are free to move, so the names are of the starting forms.", "total_charge": -1, "method": {"search": "A learned potential (OrbMol-v2), with a correction for the solvent that we fitted to DFT, searched at random for the complexes, intermediates and saddles, with protons passing directly or by way of the other molecules. It kept only paths on which the named etchant breaks the named bond, though a water may bind the centre too, and which leave the cluster's other bonds whole. So an attack by another of the molecules, on another bond or on a capping group may be faster. Most of that search ran on a quicker network that we taught to copy the potential, which then refined the lowest. All structures are closed shells, so no path by way of radicals, or of the solid's own electrons and holes, was searched.", "structures_and_vibrations": "B3LYP-D4 in PySCF, in a C-PCM continuum of water with SMD's radii (but at least 2 Å for metals), then converged the lowest candidates, followed each saddle downhill to both its ends by relaxations in short steps, and gave the vibrations, by differences of its forces. Its basis is def2-SVP on H to F, and def2-TZVP on heavier atoms without the main groups' f functions, with diffuse functions on N, chalcogens and halogens. Every structure, vibration and energy here is from DFT or beyond. ", "energies": "Final energies are single points by PySCF, in the def2-TZVPD basis with density fitting, in SMD's continuum of water at 25 °C, with SMD18's radii for Br and I and at least 2 Å for each metal. Elements past Kr have def2's scalar-relativistic core potentials, and there is no other relativity, no spin–orbit coupling and no counterpoise correction. The second continuum is C-PCM, with 1.2 times the van der Waals radii (1.32 Å for H, and at least 2.4 Å for metals) and no surface tensions. The values in a vacuum are on the same structures. There most ions with two or more negative charges don't bind their last electrons, which only the basis holds in. CCSD(T) is a composite estimate of its basis limit in a vacuum, with ωB97M-V's solvation energy added: Hartree–Fock in quadruple zeta, MP2's correlation extrapolated from triple and quadruple zeta (both by PySCF), and Psi4's DLPNO-CCSD(T) less its local MP2 in triple zeta, with its normal cut-offs, but for a tight one on pairs and looser ones on triples. The bases are jun-cc-pV(n+d)Z for H, B to F and Al to Cl, cc-pwCVnZ for the d block, and aug-cc-pwCVnZ less its highest diffuse shell for the heavier p block, with core potentials from Cu on. The d block's outer cores and the heavier p block's d shells are correlated, and other cores are frozen. On 14 small reactions of ours, the local approximation was 0.014 eV (0.6% of their mean size) from canonical CCSD(T) on average, and at most 0.04 eV (3%), and bound every complex a little too weakly.", "charges_and_bond_orders": "Charges, Wiberg's bond orders (both in intrinsic atomic orbitals) and frontier levels are ωB97M-V's in SMD. Atoms are numbered by their lines in that point's own structure, and angles are in degrees.", "free_energies": "A free energy adds to each method's energy the zero-point and thermal terms of a rigid rotor and harmonic oscillator, with Grimme's free-rotor entropy for soft modes, at 1 mol/L. Each state is the lowest arrangement that was found for it, with no symmetry number or entropy of conformers, so values are for one bond. Changes of conformer and of hydrogen bonds, the moves of protons away from an intermediate's centre or within the reactants' and products' complexes, and a metal's uptake of water are all taken to be fast.", "barriers_and_rates": "The barrier is the largest rise in free energy along the path, from the separate reactants, their complex, or any intermediate that is reached before that rise's top. B3LYP-D4, with estimated thermal terms, judges which minima off the path are so reached. But where such a minimum seemed deep enough to raise the barrier, and its way in lay within about 30 kJ/mol of that top, ωB97M-V at 25 °C settles it for all methods. Every method's barrier is along the path that is lowest by ωB97M-V, which needn't be its own lowest. Rates are Eyring's, with no tunnelling or recrossing. The continuum is that of pure water at 25 °C at every temperature, which is a rough stand-in for a hot or concentrated bath, and its own entropy is counted in the energy. Bringing molecules together costs a gas's entropy here, so a barrier from the separate reactants probably grows too fast with temperature, by roughly 15 kJ/mol in 100 K, and these rates give no reliable activation energy."}, "known_errors": "These calculations missed their check against measurements, in every method. On 31 measured rates of molecules in water, ωB97M-V's barriers are 13 kJ/mol (17%) off on average, which is over a hundredfold in rate. It orders 49 of 53 clearly different pairs of molecules' rates rightly, but its differences are about as far off as the measured ones are large. Against 19 etch rates of Si, Ge and their compounds, each taken as one site's barrier, it's 27 kJ/mol (30%) off, and orders only 16 of 21 clear pairs rightly, so it doesn't predict selectivities. Its 22 activation energies are 30 kJ/mol (51%) too low on average. No molecule tested an oxidation, fluoride's attack on Si, or any bond of Si or Ge but Si–O, and nothing tested HfO₂, ZrO₂, a low-k film or any III–V compound but AlN. For bonds of Ge, ωB97M-V rightly makes SiGe slower than Si in TMAH, but with a barrier 40 kJ/mol (46%) too high. That of Ge in H₂O₂ is 57 (83%) too high, which wrongly makes it slower than Si there, though it really etches far faster. In our own tests, three new searches in place of the one, with an earlier and less thorough way of following them up, moved 102 barriers by 4 kJ/mol (6%) on average, 13 of them by over 10, and by at most 26. Converging and vibrating the structures again in a triple-zeta basis on every atom moved 21 smaller cases' barriers by 1.2 kJ/mol (1.4%) on average, and by at most 4. The forces leave out the grid's response. Adding it, on a finer grid, moved 34 structures' free energies by 0.3 kJ/mol on average (0.4% of a typical barrier), and by at most 3.", "separate_reactants": {"about": "The zero of every level is the cluster alone at 1 mol/L, and the etchant together with its waters at 1 mol/L, each in the continuum. The etchant's waters are arranged as in a further search, for forms with fewer hydrogen bonds, whose softer vibrations lower the free energy. ", "cluster": {"centre": "Si1", "centre's_charge": 0.43, "centre's_neighbours": [{"atoms": "Si1–Ge2", "group": "GeH₃, which leaves", "length_ang": 2.39, "bond_order": 1.01, "charge": 0.23}, {"atoms": "Si1–H3", "group": "H", "length_ang": 1.486, "bond_order": 0.96, "charge": -0.13, "angle_from_the_leaving_atom": 110}, {"atoms": "Si1–H4", "group": "H", "length_ang": 1.486, "bond_order": 0.96, "charge": -0.13, "angle_from_the_leaving_atom": 110}, {"atoms": "Si1–H5", "group": "H", "length_ang": 1.486, "bond_order": 0.96, "charge": -0.13, "angle_from_the_leaving_atom": 110}], "highest_filled_eV": -10.049, "lowest_empty_eV": 1.314}, "etchant_with_its_waters": {"molecules": "H₂NO⁻ + 3 H₂O", "highest_filled_eV": -8.154, "imaginary_modes_counted_as_real_per_cm": ["20i"]}}, "mechanism": "associative: the centre takes a new group, and the bond breaks afterwards", "lowest_path_found": [{"point": "the reactants' complex", "molecules": "GeSiH₆ + H₂NO⁻ + 3 H₂O", "free_energy_at_25_C_kJ_per_mol": {"ωB97M-V": 36.3, "PBE0-D3(BJ)": 34.2, "r²SCAN-D4": 34.5, "LC-ωPBE-D3(BJ)": 36.5, "CCSD(T)": 39.1, "ωB97M-V in C-PCM": 48.7}, "energy_without_thermal_terms_by_ωB97M-V_kJ_per_mol": -22.9, "centre": "Si1", "centre's_charge": 0.43, "centre's_neighbours": [{"atoms": "Si1–Ge2", "group": "GeH₃, which leaves", "length_ang": 2.388, "bond_order": 1.01, "charge": 0.22}, {"atoms": "Si1–H8", "group": "H", "length_ang": 1.486, "bond_order": 0.96, "charge": -0.13, "angle_from_the_leaving_atom": 110}, {"atoms": "Si1–H9", "group": "H", "length_ang": 1.482, "bond_order": 0.96, "charge": -0.13, "angle_from_the_leaving_atom": 111}, {"atoms": "Si1–H10", "group": "H", "length_ang": 1.487, "bond_order": 0.96, "charge": -0.13, "angle_from_the_leaving_atom": 109}]}, {"point": "saddle 1", "what": "Between the two ends of its descents, Si1–O3 forms.", "unstable_mode_per_cm": "30i", "that_mode_mostly_changes": ["Si1–O3"], "free_energy_at_25_C_kJ_per_mol": {"ωB97M-V": 40.4, "PBE0-D3(BJ)": 39.7, "r²SCAN-D4": 38.5, "LC-ωPBE-D3(BJ)": 41.2, "CCSD(T)": 44.1, "ωB97M-V in C-PCM": 48.7}, "energy_without_thermal_terms_by_ωB97M-V_kJ_per_mol": -20.4, "centre": "Si1", "centre's_charge": 0.43, "centre's_neighbours": [{"atoms": "Si1–Ge2", "group": "GeH₃, which leaves", "length_ang": 2.391, "bond_order": 1.0, "charge": 0.21}, {"atoms": "Si1–O3", "group": "O(N)", "length_ang": 3.332, "bond_order": 0, "charge": -0.69, "hydrogen_bonds_accepted": 2, "angle_from_the_leaving_atom": 77}, {"atoms": "Si1–H8", "group": "H", "length_ang": 1.484, "bond_order": 0.96, "charge": -0.13, "angle_from_the_leaving_atom": 111}, {"atoms": "Si1–H9", "group": "H", "length_ang": 1.483, "bond_order": 0.96, "charge": -0.14, "angle_from_the_leaving_atom": 112}, {"atoms": "Si1–H10", "group": "H", "length_ang": 1.49, "bond_order": 0.95, "charge": -0.14, "angle_from_the_leaving_atom": 109}]}, {"point": "intermediate 1", "what": "an adduct", "molecules": "GeSiH₈NO⁻ + 3 H₂O", "free_energy_at_25_C_kJ_per_mol": {"ωB97M-V": 9.8, "PBE0-D3(BJ)": 12.1, "r²SCAN-D4": 10.1, "LC-ωPBE-D3(BJ)": 20.9, "CCSD(T)": 10.7, "ωB97M-V in C-PCM": 4.7}, "energy_without_thermal_terms_by_ωB97M-V_kJ_per_mol": -54.2, "centre": "Si1", "centre's_charge": 0.68, "centre's_neighbours": [{"atoms": "Si1–Ge2", "group": "GeH₃, which leaves", "length_ang": 2.552, "bond_order": 0.74, "charge": -0.0}, {"atoms": "Si1–O3", "group": "O(N)", "length_ang": 1.868, "bond_order": 0.4, "charge": -0.61, "hydrogen_bonds_accepted": 2, "angle_from_the_leaving_atom": 177}, {"atoms": "Si1–H8", "group": "H", "length_ang": 1.495, "bond_order": 0.89, "charge": -0.2, "angle_from_the_leaving_atom": 91}, {"atoms": "Si1–H9", "group": "H", "length_ang": 1.492, "bond_order": 0.88, "charge": -0.19, "angle_from_the_leaving_atom": 91}, {"atoms": "Si1–H10", "group": "H", "length_ang": 1.495, "bond_order": 0.89, "charge": -0.2, "angle_from_the_leaving_atom": 91}]}, {"point": "held point 1", "what": "No lower saddle was found for this part, in which Si1–Ge2 breaks. In its place this is the structure relaxed with Si1–Ge2 held apart, from which DFT falls to the bonded side when it's let go.", "force_left_on_that_bond_eV_per_ang": 0.1, "free_energy_at_25_C_kJ_per_mol": {"ωB97M-V": 17.5, "PBE0-D3(BJ)": 31.8, "r²SCAN-D4": 29.5, "LC-ωPBE-D3(BJ)": 44.3, "CCSD(T)": 21.4, "ωB97M-V in C-PCM": 13.2}, "energy_without_thermal_terms_by_ωB97M-V_kJ_per_mol": -40.7, "centre": "Si1", "centre's_charge": 0.99, "centre's_neighbours": [{"atoms": "Si1–Ge2", "group": "GeH₃, which leaves", "length_ang": 3.907, "bond_order": 0.06, "charge": -0.44}, {"atoms": "Si1–O3", "group": "O(N)", "length_ang": 1.686, "bond_order": 0.69, "charge": -0.66, "hydrogen_bonds_accepted": 0, "angle_from_the_leaving_atom": 169}, {"atoms": "Si1–H8", "group": "H", "length_ang": 1.478, "bond_order": 0.91, "charge": -0.18, "angle_from_the_leaving_atom": 61}, {"atoms": "Si1–H9", "group": "H", "length_ang": 1.477, "bond_order": 0.94, "charge": -0.15, "angle_from_the_leaving_atom": 87}, {"atoms": "Si1–H10", "group": "H", "length_ang": 1.479, "bond_order": 0.92, "charge": -0.17, "angle_from_the_leaving_atom": 71}]}, {"point": "intermediate 2", "what": "an intermediate with the bond broken and a new group on the centre", "molecules": "SiH₅NO + GeH₃⁻ + 3 H₂O", "free_energy_at_25_C_kJ_per_mol": {"ωB97M-V": 10.6, "PBE0-D3(BJ)": 24.3, "r²SCAN-D4": 22.8, "LC-ωPBE-D3(BJ)": 37.0, "CCSD(T)": 15.8, "ωB97M-V in C-PCM": 5.0}, "energy_without_thermal_terms_by_ωB97M-V_kJ_per_mol": -52.2, "centre": "Si1", "centre's_charge": 0.99, "centre's_neighbours": [{"atoms": "Si1–Ge2", "group": "GeH₃, which leaves", "length_ang": 3.8, "bond_order": 0, "charge": -0.39}, {"atoms": "Si1–O3", "group": "O(N)", "length_ang": 1.689, "bond_order": 0.68, "charge": -0.66, "hydrogen_bonds_accepted": 0, "angle_from_the_leaving_atom": 157}, {"atoms": "Si1–H8", "group": "H", "length_ang": 1.477, "bond_order": 0.91, "charge": -0.18, "angle_from_the_leaving_atom": 64}, {"atoms": "Si1–H9", "group": "H", "length_ang": 1.478, "bond_order": 0.93, "charge": -0.15, "angle_from_the_leaving_atom": 100}, {"atoms": "Si1–H10", "group": "H", "length_ang": 1.475, "bond_order": 0.91, "charge": -0.18, "angle_from_the_leaving_atom": 59}]}, {"point": "saddle 2", "what": "Between the two ends of its descents, H17 moves from O5 to Ge2.", "unstable_mode_per_cm": "1266i", "that_mode_mostly_changes": ["O5–H17", "Ge2–H17"], "free_energy_at_25_C_kJ_per_mol": {"ωB97M-V": 52.4, "PBE0-D3(BJ)": 57.9, "r²SCAN-D4": 48.4, "LC-ωPBE-D3(BJ)": 66.0, "CCSD(T)": 57.7, "ωB97M-V in C-PCM": 48.1}, "energy_without_thermal_terms_by_ωB97M-V_kJ_per_mol": 7.1, "centre": "Si1", "centre's_charge": 1.02, "centre's_neighbours": [{"atoms": "Si1–Ge2", "group": "GeH₄, which leaves", "length_ang": 4.293, "bond_order": 0, "charge": -0.02}, {"atoms": "Si1–O3", "group": "O(N)", "length_ang": 1.678, "bond_order": 0.7, "charge": -0.66, "hydrogen_bonds_accepted": 0, "angle_from_the_leaving_atom": 64}, {"atoms": "Si1–H8", "group": "H", "length_ang": 1.482, "bond_order": 0.92, "charge": -0.17, "angle_from_the_leaving_atom": 140}, {"atoms": "Si1–H9", "group": "H", "length_ang": 1.479, "bond_order": 0.93, "charge": -0.16, "angle_from_the_leaving_atom": 108}, {"atoms": "Si1–H10", "group": "H", "length_ang": 1.479, "bond_order": 0.91, "charge": -0.18, "angle_from_the_leaving_atom": 49}], "other_changing_bonds": [{"atoms": "Ge2–H17", "length_ang": 1.752, "bond_order": 0.67}, {"atoms": "O5–H17", "length_ang": 1.372, "bond_order": 0.29}]}, {"point": "the products' complex", "molecules": "SiH₆NO₂⁻ + GeH₄ + 2 H₂O", "free_energy_at_25_C_kJ_per_mol": {"ωB97M-V": -58.9, "PBE0-D3(BJ)": -37.9, "r²SCAN-D4": -47.3, "LC-ωPBE-D3(BJ)": -47.6, "CCSD(T)": -51.5, "ωB97M-V in C-PCM": -56.3}, "energy_without_thermal_terms_by_ωB97M-V_kJ_per_mol": -120.2, "centre": "Si1", "centre's_charge": 1.03, "centre's_neighbours": [{"atoms": "Si1–Ge2", "group": "GeH₄, which leaves", "length_ang": 4.487, "bond_order": 0, "charge": 0.39}, {"atoms": "Si1–O3", "group": "O(N)", "length_ang": 1.871, "bond_order": 0.46, "charge": -0.63, "hydrogen_bonds_accepted": 1}, {"atoms": "Si1–O7", "group": "OH", "length_ang": 1.785, "bond_order": 0.54, "charge": -0.99, "hydrogen_bonds_accepted": 0}, {"atoms": "Si1–H8", "group": "H", "length_ang": 1.505, "bond_order": 0.86, "charge": -0.25}, {"atoms": "Si1–H9", "group": "H", "length_ang": 1.495, "bond_order": 0.86, "charge": -0.23}, {"atoms": "Si1–H10", "group": "H", "length_ang": 1.503, "bond_order": 0.86, "charge": -0.25}], "imaginary_modes_counted_as_real_per_cm": ["26i"]}], "barrier": {"at_25_C_kJ_per_mol": {"ωB97M-V": 52.4, "PBE0-D3(BJ)": 57.9, "r²SCAN-D4": 48.4, "LC-ωPBE-D3(BJ)": 66.0, "CCSD(T)": 57.7, "ωB97M-V in C-PCM": 48.7}, "range_over_the_methods_kJ_per_mol": 17.6, "that_range_as_percent_of_ωB97M-V's_barrier": 34, "by_ωB97M-V_it_runs": "from the separate reactants to saddle 2", "its_parts_by_ωB97M-V_kJ_per_mol": {"energy_in_a_vacuum": -30.2, "the_continuum": 37.4, "zero_point_energy": -4.4, "thermal_enthalpy": -0.4, "minus_T_times_entropy": 50.2}, "the_same_rise_by_the_structures'_B3LYP-D4_kJ_per_mol": 61.4}, "rates": [{"celsius": 25, "barrier_by_ωB97M-V_kJ_per_mol": 52.4, "log10_of_the_rate_per_second_with_1_mol_per_L_of_etchant": {"ωB97M-V": 3.6, "PBE0-D3(BJ)": 2.7, "r²SCAN-D4": 4.3, "LC-ωPBE-D3(BJ)": 1.2, "CCSD(T)": 2.7, "ωB97M-V in C-PCM": 4.3}, "log10_of_the_dilute_rate_constant_from_the_separate_reactants_by_ωB97M-V_L_per_mol_s": 3.6}, {"celsius": 80, "barrier_by_ωB97M-V_kJ_per_mol": 62.0, "log10_of_the_rate_per_second_with_1_mol_per_L_of_etchant": {"ωB97M-V": 3.7, "PBE0-D3(BJ)": 2.9, "r²SCAN-D4": 4.3, "LC-ωPBE-D3(BJ)": 1.7, "CCSD(T)": 2.9, "ωB97M-V in C-PCM": 4.2}}], "net_reaction": {"about": "That bond's reaction with the neutral reagent, between separate molecules in the continuum with no explicit water, each at 1 mol/L but for water, which is pure. Against eight measured equilibria, ωB97M-V's net reactions are 28 kJ/mol (109%) too favourable for the four in which HF replaces a borate's OH, and 6 (47%) off on average for the rest.", "smiles": "NO + [SiH3][GeH3] >> NO[SiH3] + [GeH4]", "free_energy_at_25_C_kJ_per_mol": {"ωB97M-V": -58.5, "PBE0-D3(BJ)": -40.9, "r²SCAN-D4": -53.8, "LC-ωPBE-D3(BJ)": -48.3, "CCSD(T)": -55.9, "ωB97M-V in C-PCM": -59.7}, "energy_without_thermal_terms_by_ωB97M-V_kJ_per_mol": -55.0}, "other_saddles_or_held_points": {"about": "These are the structures' own B3LYP-D4 energies, with no thermal terms, above the reactants' complex. None is on the paths above.", "list": [{"between": ["the products' complex", "an intermediate with the bond broken and a new group on the centre"], "is_a_saddle": true, "energy_kJ_per_mol": 8.8, "changing_bonds_ang": ["Ge–H 1.84", "N–H 1.36"]}, {"between": ["intermediate 2", "an intermediate with the bond broken and a new group on the centre"], "is_a_saddle": true, "energy_kJ_per_mol": 40.7, "changing_bonds_ang": ["Si–O 1.92", "N–H 1.27", "O–H 1.22"]}]}, "starts_in_the_search": 9683, "series": ["Si–GeH₃, with H or GeH₃ on the centre, in which what changes is the number of GeH₃ groups on the centre", "Si–GeH₃, with H or OH on the centre, in which what changes is the number of OH groups on the centre", "Si–GeH₃, with H or F on the centre, in which what changes is the number of F groups on the centre", "MH₃–M′H₃, in which what changes is the elements M and M′", "SiH₃–GeH₃ with each etchant"], "structures_ang": {"the separate cluster": ["Si -0.064 -1.006 -0.659", "Ge 0.063 0.990 0.649", "H -1.444 -1.201 -1.174", "H 0.865 -0.924 -1.816", "H 0.305 -2.189 0.162", "H -0.323 2.220 -0.197", "H 1.495 1.201 1.182", "H -0.896 0.911 1.854"], "the reactants' complex": ["Si 0.577 1.081 2.025", "Ge 1.266 -1.202 1.902", "O -1.336 -0.356 -1.736", "N -0.083 -1.051 -1.778", "O 1.704 1.010 -1.713", "O -2.556 -1.117 0.416", "O -0.949 2.172 -1.815", "H 1.748 1.983 1.872", "H -0.417 1.402 0.974", "H -0.042 1.340 3.352", "H 0.043 -2.141 1.842", "H 2.088 -1.578 3.153", "H 2.136 -1.466 0.658", "H -0.107 -1.673 -2.593", "H -0.053 -1.684 -0.969", "H 1.002 1.689 -1.742", "H 1.150 0.166 -1.740", "H -2.073 -0.808 -0.430", "H -1.850 -1.415 1.009", "H -1.105 1.150 -1.763", "H -1.141 2.499 -0.924"], "saddle 1": ["Si -1.278 -2.109 0.602", "Ge 1.061 -1.925 1.062", "O -0.446 0.726 -0.937", "N -0.387 1.505 0.256", "O -2.856 0.588 -1.763", "O 1.911 1.115 -1.949", "O 2.219 1.842 0.940", "H -1.529 -2.373 -0.836", "H -2.016 -0.897 1.033", "H -1.827 -3.260 1.373", "H 1.867 -1.511 -0.182", "H 1.617 -3.280 1.555", "H 1.323 -0.887 2.174", "H -0.900 2.380 0.092", "H -0.932 1.014 0.975", "H -1.877 0.651 -1.438", "H -2.983 1.359 -2.333", "H 0.965 0.940 -1.606", "H 2.373 1.379 -1.135", "H 1.230 1.728 0.729", "H 2.465 1.017 1.386"], "intermediate 1": ["Si -1.364 -0.048 -0.650", "Ge -3.553 -0.102 -1.960", "O 0.289 -0.027 0.218", "N 0.262 0.153 1.630", "O 2.131 1.744 -0.696", "O 2.403 -1.774 0.016", "O 2.878 -0.220 2.424", "H -1.675 1.328 -0.152", "H -0.579 -0.275 -1.899", "H -1.828 -1.175 0.215", "H -3.738 0.978 -3.090", "H -4.882 0.096 -1.141", "H -3.888 -1.418 -2.756", "H -0.365 -0.564 2.018", "H -0.197 1.054 1.816", "H 2.948 1.228 -0.770", "H 1.457 1.089 -0.379", "H 1.584 -1.225 -0.041", "H 2.827 -1.407 0.816", "H 3.366 0.583 2.189", "H 1.922 -0.018 2.192"], "held point 1": ["Si -0.475 1.043 1.568", "Ge -3.085 0.464 -1.280", "O 0.868 1.169 2.580", "N 1.880 0.183 2.298", "O 1.366 1.185 -2.455", "O 1.447 -1.988 0.548", "O 0.293 -1.276 -1.845", "H -0.053 1.252 0.167", "H -1.354 2.128 2.051", "H -1.095 -0.290 1.731", "H -2.372 -0.981 -1.389", "H -2.303 1.040 -2.560", "H -4.354 -0.012 -2.146", "H 2.119 -0.211 3.214", "H 2.701 0.720 2.001", "H 0.965 0.310 -2.226", "H 0.991 1.795 -1.803", "H 0.902 -2.621 1.041", "H 1.570 -1.220 1.168", "H 0.656 -1.535 -0.962", "H -0.667 -1.156 -1.701"], "intermediate 2": ["Si 1.413 -1.124 -0.637", "Ge -0.032 2.149 -1.918", "O 1.584 -2.456 0.386", "N 0.559 -2.475 1.401", "O -2.612 0.338 -0.634", "O -1.317 -0.306 1.749", "O 0.041 2.112 1.908", "H 0.104 -1.218 -1.316", "H 2.543 -1.278 -1.578", "H 1.516 0.107 0.170", "H 1.156 1.126 -2.286", "H 0.379 3.217 -3.040", "H 0.819 2.875 -0.761", "H 1.069 -2.554 2.286", "H 0.077 -3.371 1.274", "H -1.938 0.913 -1.087", "H -2.727 -0.415 -1.236", "H -1.788 -0.164 0.895", "H -0.689 -1.050 1.588", "H 0.260 2.335 0.986", "H -0.417 1.239 1.848"], "saddle 2": ["Si 1.496 1.800 0.456", "Ge -1.016 -0.491 -2.165", "O 0.029 2.508 0.053", "N -1.081 1.953 0.788", "O -0.392 -2.243 0.344", "O 2.226 -2.606 0.106", "O -0.847 -0.491 2.343", "H 1.771 1.981 1.901", "H 2.473 2.540 -0.372", "H 1.499 0.358 0.127", "H 0.215 0.263 -2.781", "H -1.626 -1.175 -3.439", "H -2.021 0.697 -1.952", "H -1.489 2.750 1.287", "H -1.759 1.692 0.065", "H -0.958 -3.027 0.269", "H -0.696 -1.500 -0.769", "H 2.560 -1.698 0.064", "H 1.230 -2.498 0.197", "H -0.708 -1.173 1.628", "H -0.908 0.360 1.853"], "the products' complex": ["Si -1.207 1.833 -0.417", "Ge -0.460 -2.564 -0.917", "O 0.148 0.812 0.372", "N 1.399 0.822 -0.295", "O 0.136 -0.759 2.514", "O 2.879 -0.704 1.467", "O -2.626 2.747 -0.999", "H -0.309 3.036 -0.321", "H -2.026 1.330 0.728", "H -1.013 1.061 -1.692", "H -0.771 -3.873 -1.668", "H -1.779 -1.884 -0.514", "H 0.360 -2.889 0.342", "H 1.668 1.806 -0.427", "H 1.243 0.450 -1.242", "H 0.102 -0.173 1.702", "H 0.347 -1.633 -1.836", "H -0.203 -1.613 2.208", "H 2.447 -0.141 0.760", "H -2.455 3.242 -1.814", "H 2.120 -0.905 2.047"]}, "run_times": ["search by a learned potential (OrbMol-v2) plus a model of solvation, 2 runs (13 to 21 atoms): 217 to 876 s each on 16 vCPUs (AMD EPYC).", "convergence of saddles, with the descents to their ends, by B3LYP-D4 in C-PCM water, in PySCF, 5 runs (21 atoms): 362 to 694 s each on 8 vCPUs (AMD EPYC, Intel Xeon).", "relaxation of the lowest candidates by B3LYP-D4 in C-PCM water, in PySCF, 4 runs (21 atoms): 250 to 801 s each on 8 vCPUs (AMD EPYC, Intel Xeon).", "vibrations by B3LYP-D4 in C-PCM water, in PySCF, 7 runs (21 atoms): 286 to 640 s each on 16 vCPUs (AMD EPYC, Intel Xeon).", "def2-TZVPD single points in PySCF, in four functionals in SMD water, and in ωB97M-V also in C-PCM and a vacuum, 13 runs (5 to 21 atoms): 25 to 415 s each on 4 vCPUs (AMD EPYC, Intel Xeon).", "search by a learned potential (OrbMol-v2) plus a model of solvation, 4 runs (5 to 8 atoms): 15 to 190 s each on 4 vCPUs (AMD EPYC).", "relaxation of the lowest candidates by B3LYP-D4 in C-PCM water, in PySCF, 5 runs (5 to 13 atoms): 14 to 147 s each on 4 vCPUs (AMD EPYC, Intel Xeon).", "vibrations by B3LYP-D4 in C-PCM water, in PySCF, 5 runs (5 to 13 atoms): 15 to 181 s each on 4 vCPUs (AMD EPYC)."]}